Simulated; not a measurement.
{"material": "amorphous Sb₃₆Ge₂₈S₁₉Te₁₇", "nominal_atomic_percent": {"Ge": 28.0, "S": 19.0, "Sb": 36.0, "Te": 17.0}, "how_its_cells_were_made": "A learned potential (a NEP) cooled 6 melts of about 100 atoms (starting temperature 1200 K) at 0.7 K/ps, under 0.3 GPa, and another, PET-MAD, annealed them. VASP, in r²SCAN+rVV10 without spin, then relaxed each glass's atoms and volume at 0 K. The melts were cooled under a load, which was chosen to bring six trial glasses near their measured densities. So fast a quench leaves more disorder than a real glass has, and the composition may really crystallise or unmix.", "cell": "Number 1 of 6. One cell's values scatter about the glass's.", "atoms_in_the_cell": {"Ge": 28, "S": 19, "Sb": 36, "Te": 17}, "structure": {"method": "A learned potential's quench, last relaxed in r²SCAN+rVV10 by our DFT code.", "cubic_cell_side_angstrom": 14.309, "positions_angstrom": {"Ge": [[13.88, 12.76, 10.6], [7.68, 6.75, 3.47], [5.04, 2.39, 8.07], [12.17, 11.81, 7.4], [13.88, 4.76, 5.08], [13.74, 4.92, 2.61], [10.15, 5.49, 0.78], [12.11, 3.95, 0.95], [9.47, 4.13, 11.52], [1.65, 7.86, 4.12], [2.34, 1.68, 10.41], [12.24, 9.32, 10.65], [2.79, 2.15, 12.77], [14.02, 0.47, 0.24], [8.15, 11.13, 12.04], [2.59, 10.56, 6.33], [8.82, 8.51, 0.25], [8.31, 4.67, 13.66], [7.38, 7.63, 7.11], [4.34, 13.89, 5.78], [2.0, 0.05, 13.8], [8.06, 3.25, 2.73], [5.85, 4.97, 14.13], [10.59, 12.48, 3.69], [4.3, 7.64, 6.93], [8.6, 11.12, 4.3], [7.74, 0.52, 10.28], [10.62, 11.27, 11.05]], "S": [[3.49, 5.25, 10.32], [4.55, 6.55, 13.36], [7.12, 7.75, 1.37], [5.38, 10.18, 13.58], [13.48, 2.71, 5.98], [3.52, 9.53, 8.06], [8.81, 6.17, 6.45], [5.83, 6.96, 8.57], [3.34, 13.99, 10.02], [11.97, 12.91, 12.1], [10.8, 7.65, 0.81], [0.8, 9.55, 5.39], [1.74, 12.34, 7.37], [8.46, 2.71, 0.5], [10.69, 12.52, 9.13], [12.04, 5.8, 5.82], [9.5, 5.17, 2.95], [0.73, 11.31, 2.17], [6.05, 8.5, 5.54]], "Sb": [[5.15, 14.05, 8.35], [1.1, 1.43, 6.79], [1.18, 6.07, 10.59], [2.02, 5.76, 5.82], [5.34, 2.33, 13.51], [6.86, 11.44, 2.26], [2.71, 3.63, 8.61], [3.92, 13.08, 0.85], [7.4, 0.08, 2.35], [0.6, 7.24, 8.0], [8.6, 13.97, 7.42], [4.95, 12.34, 12.35], [12.86, 12.36, 0.15], [5.48, 8.44, 11.76], [14.27, 1.22, 2.75], [4.85, 1.4, 1.88], [4.26, 11.48, 4.46], [3.2, 1.86, 4.75], [5.71, 3.18, 5.62], [11.16, 9.22, 6.86], [12.73, 5.38, 8.16], [10.61, 13.94, 1.41], [0.24, 13.22, 5.61], [7.26, 11.55, 6.57], [1.12, 4.08, 13.5], [9.98, 8.79, 4.28], [6.83, 0.53, 5.19], [2.38, 10.25, 0.65], [2.14, 13.0, 3.3], [13.04, 2.55, 13.08], [10.95, 7.19, 9.53], [1.54, 8.88, 11.42], [10.21, 1.66, 10.73], [8.33, 4.9, 9.2], [1.6, 3.52, 1.99], [14.3, 10.13, 9.18]], "Te": [[11.68, 5.48, 11.8], [3.71, 8.73, 2.76], [6.4, 2.98, 10.26], [12.13, 10.38, 3.36], [11.5, 2.08, 2.82], [6.12, 11.01, 10.01], [1.49, 12.22, 12.37], [5.74, 4.83, 2.52], [13.45, 8.73, 12.92], [10.07, 2.94, 8.18], [8.74, 9.7, 8.23], [11.07, 13.97, 5.84], [14.07, 1.16, 10.21], [7.51, 13.78, 12.79], [8.3, 7.87, 12.04], [14.14, 7.47, 2.27], [9.21, 11.11, 0.57]]}}, "density": {"method": "The volume that VASP's r²SCAN+rVV10 gave after the learned potential's quench.", "known_error": "It was about 4% under the measured density in 32 chalcogenide glasses and films.", "g_per_cm3": 5.21}, "thermal_conductivity": {"method": "Calculated by the harmonic theory of Allen and Feldman, in r²SCAN+rVV10 without spin, by our plane-wave PAW DFT code. That relaxed the cell's atoms again at its volume, to 0.003 eV/Å, and found its force constants by perturbation theory, at 300 eV and Γ. They were interpolated to 4×4×4 wavevectors. The long-ranged forces of the Born charges are left out in this cell, where the filled and empty levels at that k-point, which may be a defect's, lie within 0.5 eV, and the levels there are smeared by 0.05 eV. A mode's diffusivity sums its couplings to the others by the heat flux, and we gave that sum's delta function a Gaussian's standard deviation of 0.39 meV, which is four spacings of the lower half of the modes. The modes have Bose–Einstein statistics, and the structure is frozen at every temperature. Anharmonicity, the long free paths of sound waves, any electrons' heat and a film's interfaces are left out.", "known_error": "It usually reads low, and it failed its check on changes. For about 35 chalcogenide glasses and films at room temperature, it gave a median of about 0.75 of the measured value, and 0.6 to 1.15 for eight in ten. Most bulk selenides read about 0.7, as did Ge₂Sb₂Te₅, the best-measured film, while one laboratory's films and two Te-rich glasses mostly read high. It followed the changes among bulk Ge–Ga–Se glasses, but among like tellurides it did worse than assuming none. Other temperatures are unchecked, and many such glasses soften or crystallise below 600 K.", "at_300_k_w_per_m_k": 0.154, "along_x_y_and_z_at_300_k_w_per_m_k": [0.142, 0.16, 0.159], "by_temperature_w_per_m_k": {"100 K": 0.142, "150 K": 0.149, "200 K": 0.152, "250 K": 0.153, "300 K": 0.154, "400 K": 0.155, "500 K": 0.155, "600 K": 0.155}}, "run_times": ["r²SCAN+rVV10 relaxation, perturbation theory and Allen–Feldman sums in our DFT code (100 atoms): 798 s on 16 vCPUs (AMD EPYC)."]}